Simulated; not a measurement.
{"defect": "a vacancy of N", "place": "1.9 Å into the h-BN from interface 1, monolayer WSe₂ under h-BN", "stack": "h-BN on monolayer WSe₂", "series": ["the N vacancy in a stack of h-BN on monolayer WSe₂, by its depth at interface 1, monolayer WSe₂ under h-BN"], "model": "The clean cell has 216 atoms and is 13.2 × 11.4 Å in the plane. It repeats 6 Å of monolayer WSe₂ and 10 Å of h-BN, with no vacuum. The periodic stack alternates unstrained monolayer WSe₂ with three layers of h-BN, which are turned to fit its cell and compressed by about 0.4%. No bond crosses the van der Waals gaps. Its atoms and its period were relaxed in r²SCAN+rVV10, from one relative shift of the layers.", "method": "Plane-wave PAW DFT in our DFT code, with waves that fade out about a cutoff of 510 eV and end at 561, the one k-point (¼, ¼, ¼) and 0.01 eV of Gaussian smearing. The meta-GGA r²SCAN and the screened hybrid HSE06 each relaxed all the atoms, at a fixed lattice. In this stack r²SCAN has rVV10 and HSE06 has D3(BJ), and the others have no dispersion. In the model that corrects for periodic images, the sheet has its bulk crystal's permittivities over one layer's spacing, and a further 0.6 Å of vacuum, with smoothed edges, parts it from the insulator on each side. That width was fitted to the far atoms' potentials in 58 charged states of such stacks with glasses, and in five with h-BN. The learned potential PET-MAD, which knows no charge, relaxed 66 starts near this site and proposed 18 forms. Rough neutral single points, and then the relaxed states' orbitals, suggested which charges could be stable with the Fermi level between about -1.5 and 3.3 eV on HSE06's scale below. No charge past ±4 was tried, nor past ±2 in a cell that differs from the clean one only by an O atom or an added H. r²SCAN relaxed the likeliest forms, and some that were built by rule, with the charge +1, 0 or −1. In each charge that it held, it also relaxed any new form among the lowest two that another learned potential found from those forms and 32 or more distortions. That search had two rounds, whose starts and forms are counted together, repeats included. The second had more and other distortions, and handed up to twice as many forms to r²SCAN. HSE06 relaxed the lowest of them and further starts, with the charge +1, 0 or −1. Each charge's lowest state was then solved again, in every functional, with a free spin and a search for lower electronic states. A charge counts only if it stays at the defect. Its periodic images are removed by this study's own solution of Komsa and Pasquarello's model, with a Gaussian charge and a fitted dipole between layers of calculated permittivity, lined up at the far atoms. As a check, HSE06 relaxed each state again in a cell of twice the area, without that search. A layer's band edges are calculated apart, in the same functional on a k-mesh, and lined up by the potential at its inner atoms. They are the bulk material's, and lack a thin layer's confinement, though a monolayer's are those of the lone sheet. A crystal's have r²SCAN's shift from spin–orbit coupling, which nothing else has, and a glass's lie in the tails of its bands. No energy has vibrations or temperature.", "known_errors": "Against 10 measured levels of dangling bonds at Si and SiC under SiO₂, HSE06 was 0.58 eV off on average (28% of the gap). That failed our check, as it did no better between like cases than predicting no change. On Si its +1/0 levels were on average 0.31 eV too low (28%), and its 0/−1 levels 0.13 eV too high (12%). On SiC those of a C adatom over a second-layer C, which may not be the measured centre, were 2.01 eV too high (62%). Against 46 measured levels of main-group defects in bulk crystals, placed in the middle of such stacks' channels, HSE06 gave a value for 43, and was 0.13 eV off on average (7% of the gap). That missed our marks, but beat predicting no change between like cases. Against 24 measured levels of transition metals placed likewise, HSE06 was 0.18 eV off on average (13% of the gap). That passed our check. Against 9 measured levels in insulators, which are less surely assigned, HSE06 gave a value for 7, and was 0.54 eV off on average (8% of the insulator's calculated gap), mostly too low. That missed our marks, but beat predicting no change between like cases. Against 36 measured valence offsets at insulators, HSE06 was 0.73 eV off on average (36% of their size), mostly too low. That missed our marks, but beat predicting no change between like cases. HSE06's isotropic hyperfine couplings were a median of 22% from 9 measured ones. That missed our marks, but beat predicting no change between like cases. A 4×4 k-mesh moved r²SCAN's formation energies of seven defects by up to 0.03 eV (about 1%) in a stack on Si that is 12 Å wide, and a Si vacancy's by 0.18 eV (about 5%) in one of 11 Å. The search for forms had one round unless the method says two, and it can miss a lower one, above all in a glass. After one round, a harder search put some charge over 0.1 eV lower in r²SCAN in 18 of 70 random defects, by 0.55 eV on average (19% of those formation energies) and up to 1.3. After two, a third round did so in 8 of 50 others, by 0.47 eV on average (23% of those formation energies) and up to 1.0. A state with fewer than two unpaired electrons had our DFT code's light search for lower electronic states, and its standard one lowered none of 180 such states. In 139 defects, VASP's r²SCAN levels on the same structures differed by 0.02 eV on average (0.8% of the first layer's HSE06 gap).", "notes": ["In HSE06's charge +1, 0 and −1 the whole sheet has slid along the film, as only so small a cell allows. That is in its energy.", "In HSE06's charge +1, 0 and −1 the atoms that have moved or rebonded reach nearly or right across the cell, so that form may need its own periodic images. ", "The defect may have further levels in its own layer's wider gap, since a charge whose orbital lies in the bands of monolayer WSe₂ can't be kept on it here.", "At a level outside the gap of monolayer WSe₂, one of the two charges would in time give its carrier to those bands. It stays at the defect here, since this thin cell's gap is wider or its own atoms hold it."], "conventions": "Edges, levels and orbitals count from each functional's own valence edge of monolayer WSe₂, where that layer comes nearest to the defect. A formation energy has the Fermi level there, and exchanges atoms with N₂ molecules. Atoms keep their numbers in the clean stack. The near atoms' places count from the defect's centre, with z across the layers. Each is at its periodic image nearest that, so a bond may cross the cell's edge. An IAO charge is an atom's charge in our DFT code's intrinsic atomic orbitals. A distortion leaves out any shift of the whole sheet against the film, or between the layers of h-BN.", "the_site_in_the_clean_stack_in_HSE06": {"atoms": [{"atom": "N173", "bonds_angstrom": ["B 1.440", "B 1.440", "B 1.440"], "bond_angles_degrees": [120.0, 120.0, 120.0], "iao_charge": -0.46}], "distances_between_its_neighbours_angstrom": [2.49, 2.49, 2.49]}, "band_edges_eV": {"HSE06": {"monolayer WSe₂": {"valence": 0.0, "conduction": 1.75}, "h-BN": {"valence": -1.52, "conduction": 4.01}}, "HISS": {"monolayer WSe₂": {"valence": 0.0, "conduction": 1.82}, "h-BN": {"valence": -1.83, "conduction": 4.41}}, "TASK": {"monolayer WSe₂": {"valence": 0.0, "conduction": 1.49}, "h-BN": {"valence": -1.32, "conduction": 4.56}}, "r²SCAN": {"monolayer WSe₂": {"valence": 0.0, "conduction": 1.41}, "h-BN": {"valence": -1.12, "conduction": 3.62}}, "G₀W₀ from HSE06, in the bulk crystal, on HSE06's scale, with no like correction to the defect's levels": {"known_error": "G₀W₀'s edges aren't shown to be better than the hybrids'. It has no vertex terms or vibrations, its gap of Si is 1.41 eV, or 26% over the 1.12 measured at room temperature, and a start from r²SCAN made seven crystals' gaps 6 to 15% narrower.", "h-BN": {"valence": -2.53, "conduction": 4.21}}}, "lowest held charges as the Fermi level rises through the gap of monolayer WSe₂": {"HSE06": ["+1", "0"], "HISS": ["+1"], "TASK": ["+1"], "r²SCAN": ["+1"]}, "charge_transition_levels": [{"charges": "+1/0", "eV": {"HSE06": 1.67, "HISS": 1.91, "TASK": 1.66, "r²SCAN": 1.44}, "against monolayer WSe₂": {"in the gap": ["HSE06"], "over the conduction edge": ["HISS", "TASK", "r²SCAN"]}, "in_HSE06": {"both_charges_can_be_the_lowest": true, "mass_weighted_distortion_angstrom_root_u": 1.9, "from the edges of monolayer WSe₂, eV": {"over_valence": 1.67, "under_conduction": 0.08}, "from the edges of h-BN, eV": {"over_valence": 3.19, "under_conduction": 2.33}, "at the fixed atoms of charge 0": {"vertical_level_eV": 0.91, "relaxation_energy_eV": 0.77}}}, {"charges": "0/−1", "eV": {"HSE06": 2.23}, "against monolayer WSe₂": {"over the conduction edge": ["HSE06"]}, "in_HSE06": {"both_charges_can_be_the_lowest": true, "mass_weighted_distortion_angstrom_root_u": 1.4, "from the edges of monolayer WSe₂, eV": {"over_valence": 2.23, "under_conduction": -0.48}, "from the edges of h-BN, eV": {"over_valence": 3.75, "under_conduction": 1.78}, "at the fixed atoms of charge −1": {"vertical_level_eV": 1.99, "relaxation_energy_eV": 0.25}}}], "U = E(q+1) + E(q−1) − 2E(q), in eV, by q": {"0": {"HSE06": 0.56}}, "charge_states": [{"charge": "+1", "formation_energy_eV": {"HSE06": 6.51, "HISS": 6.61, "r²SCAN": 6.43}, "in_HSE06": {"net_spin_moment_mu_B": 0, "atoms": [{"atom": "B178", "bonds_angstrom": {"N200": 1.412, "N179": 1.412}, "bond_angles_degrees": [120.8], "iao_charge": 0.38, "iao_charge_in_the_clean_stack": 0.45}, {"atom": "B145", "bonds_angstrom": {"N146": 1.413, "N140": 1.413}, "bond_angles_degrees": [120.9], "iao_charge": 0.38, "iao_charge_in_the_clean_stack": 0.45}, {"atom": "B172", "bonds_angstrom": {"N194": 1.412, "N167": 1.414}, "bond_angles_degrees": [120.8], "iao_charge": 0.38, "iao_charge_in_the_clean_stack": 0.45}], "distances_across_the_defect_angstrom": {"B145–B172": 2.46, "B178–B172": 2.47, "B178–B145": 2.47}, "largest_move_of_a_host_atom_angstrom": {"within 5 Å": 1.91, "beyond": 1.91}, "included_correction_for_periodic_images_eV": 0.24, "near_atoms_angstrom": {"B178": [0.49, 1.01, -0.06], "B145": [-1.37, -0.61, -0.06], "B172": [0.96, -1.41, -0.06], "N179": [-0.44, 2.07, -0.06], "N200": [1.88, 1.27, -0.06], "N146": [-2.29, 0.47, -0.06], "N194": [2.34, -1.14, -0.07], "B151": [-1.86, 1.84, -0.06], "N140": [-1.82, -1.95, -0.07], "N167": [0.48, -2.75, -0.07], "B199": [2.86, 0.21, -0.06], "B139": [-0.92, -3.07, -0.06], "B174": [0.02, -0.33, 3.27], "N183": [0.49, 1.03, 3.26], "Se33": [0.06, -0.35, -3.44], "N150": [-1.39, -0.61, 3.26], "B118": [-3.74, 0.2, -0.06]}}}, {"charge": "0", "formation_energy_eV": {"HSE06": 8.18, "HISS": 8.52, "r²SCAN": 7.87}, "in_HSE06": {"net_spin_moment_mu_B": 1, "atoms": [{"atom": "B178", "bonds_angstrom": {"N200": 1.436, "N179": 1.437}, "bond_angles_degrees": [118.0], "iao_charge": 0.26, "iao_charge_in_the_clean_stack": 0.45}, {"atom": "B145", "bonds_angstrom": {"N140": 1.446, "N146": 1.467}, "bond_angles_degrees": [114.3], "iao_charge": 0.27, "iao_charge_in_the_clean_stack": 0.45}, {"atom": "B172", "bonds_angstrom": {"N167": 1.45, "N194": 1.471}, "bond_angles_degrees": [114.0], "iao_charge": 0.26, "iao_charge_in_the_clean_stack": 0.45}], "distances_across_the_defect_angstrom": {"B145–B172": 2.2, "B178–B172": 2.42, "B178–B145": 2.45}, "largest_move_of_a_host_atom_angstrom": {"within 5 Å": 1.72, "beyond": 1.72}, "hirshfeld_spins": {"B178": 0.31, "B145": 0.13, "B172": 0.13}, "hyperfine_couplings_MHz": [{"atom": "B178", "isotope": "B-11", "isotropic": 261.9, "principal_values": [241.9, 242.1, 301.7]}, {"atom": "Se33", "isotope": "Se-77", "isotropic": 152.2, "principal_values": [143.7, 154.8, 158.1]}, {"atom": "B145", "isotope": "B-11", "isotropic": 49.9, "principal_values": [38.7, 42.0, 69.0]}, {"atom": "B172", "isotope": "B-11", "isotropic": 31.8, "principal_values": [20.9, 24.3, 50.2]}], "localised_orbitals": [{"eV": 1.2, "spin": "up", "filling": 1.0, "share_on_the_near_atoms": 0.79, "largest_shares": {"B178": 0.29, "B145": 0.14, "B172": 0.14}}], "included_correction_for_periodic_images_eV": 0.0, "near_atoms_angstrom": {"B145": [-1.07, -0.55, 0.01], "B178": [0.68, 1.1, -0.4], "B172": [1.01, -1.26, 0.01], "N146": [-2.06, 0.53, 0.01], "N179": [-0.25, 2.17, -0.2], "N140": [-1.65, -1.88, -0.1], "N200": [2.08, 1.38, -0.19], "B151": [-1.66, 1.91, -0.08], "N194": [2.47, -1.02, 0.02], "N167": [0.65, -2.66, -0.1], "B199": [3.02, 0.31, -0.07], "B139": [-0.75, -2.99, -0.11], "B174": [0.2, -0.25, 3.28], "N183": [0.67, 1.11, 3.27], "B118": [-3.51, 0.28, -0.01], "Se33": [-0.56, -0.64, -3.44], "N150": [-1.21, -0.53, 3.29]}}}, {"charge": "−1", "formation_energy_eV": {"HSE06": 10.42}, "in_HSE06": {"net_spin_moment_mu_B": 0, "atoms": [{"atom": "B178", "bonds_angstrom": {"N200": 1.457, "N179": 1.461}, "bond_angles_degrees": [114.9], "iao_charge": 0.16, "iao_charge_in_the_clean_stack": 0.45}, {"atom": "B145", "bonds_angstrom": {"N140": 1.468, "N146": 1.499, "B172": 2.063}, "bond_angles_degrees": [97.3, 110.9, 151.6], "iao_charge": 0.21, "iao_charge_in_the_clean_stack": 0.45}, {"atom": "B172", "bonds_angstrom": {"N167": 1.475, "N194": 1.507, "B145": 2.063}, "bond_angles_degrees": [96.2, 110.6, 153.2], "iao_charge": 0.19, "iao_charge_in_the_clean_stack": 0.45}], "distances_across_the_defect_angstrom": {"B145–B172": 2.06, "B178–B172": 2.41, "B178–B145": 2.46}, "new_bonds_angstrom": {"B145–B172": 2.06}, "largest_move_of_a_host_atom_angstrom": {"within 5 Å": 1.77, "beyond": 1.76}, "hirshfeld_spins": {"B178": -0.1, "W42": 0.04, "B145": -0.04, "B172": -0.04}, "localised_orbitals": [{"eV": 1.78, "spin": "down", "filling": 1.0, "share_on_the_near_atoms": 0.71, "largest_shares": {"B178": 0.27, "B172": 0.13, "B145": 0.12}}, {"eV": 2.12, "spin": "up", "filling": 1.0, "share_on_the_near_atoms": 0.5, "largest_shares": {"B178": 0.18, "B172": 0.09, "B145": 0.08, "W48": 0.05}}], "included_correction_for_periodic_images_eV": 0.06, "near_atoms_angstrom": {"B145": [-0.95, -0.54, 0.01], "B178": [0.74, 1.13, -0.61], "B172": [1.01, -1.19, -0.02], "N146": [-1.97, 0.56, 0.02], "N179": [-0.19, 2.2, -0.28], "N140": [-1.59, -1.85, -0.12], "B151": [-1.59, 1.94, -0.1], "N200": [2.14, 1.41, -0.3], "N194": [2.5, -0.98, 0.03], "N167": [0.69, -2.63, -0.15], "B139": [-0.69, -2.96, -0.14], "B199": [3.06, 0.34, -0.1], "B174": [0.26, -0.23, 3.26], "B118": [-3.42, 0.31, 0.01], "N183": [0.73, 1.13, 3.25], "N150": [-1.16, -0.5, 3.29], "Se33": [-0.75, -0.72, -3.39]}}}], "to_add_to_HSE06's_formation_energies_eV": {"with N from h-BN that is in equilibrium with the element B": -2.71}, "charges_tried_and_not_held": {"HISS": {"−1": "an electron lay in the stack's own empty states, wholly or in part"}, "TASK": {"−1": "an electron lay in the stack's own empty states, wholly or in part"}, "r²SCAN": {"−1": "an electron lay in the stack's own empty states, wholly or in part"}}, "agreement_of_the_functionals": {"formation_energies_of_one_sign": "2 of 2"}, "run_times": ["r²SCAN relaxation in our DFT code, 10 runs (215 to 216 atoms): 44 to 1,089 s each on 16 vCPUs (AMD EPYC, Intel Xeon).", "search of the defect's forms with the learned potential PET-MAD, 2 runs (215 atoms): 237 to 420 s each on 16 vCPUs (AMD EPYC).", "r²SCAN single point with a search for lower states in our DFT code, 6 runs (215 to 216 atoms): 233 to 1,382 s each on 16 vCPUs (AMD EPYC, Intel Xeon).", "r²SCAN rough single points on the proposed forms in our DFT code, 3 runs (215 atoms): 25 to 91 s each on 16 vCPUs (AMD EPYC, Intel Xeon).", "relaxations with a learned potential, and not DFT, 5 runs (215 atoms): 7 to 14 s each on one shared H100.", "HSE06 relaxation in our DFT code (216 atoms): 590 s on 16 vCPUs (AMD EPYC).", "HSE06 single point with a search for lower states in our DFT code (216 atoms): 38 s on one H200.", "HSE06 relaxation in our DFT code, 9 runs (215 to 432 atoms): 18 to 214 s each on one H100.", "HSE06 single point with a search for lower states in our DFT code, 5 runs (215 atoms): 30 to 70 s each on one H100.", "HISS single point with a search for lower states in our DFT code, 3 runs (215 atoms): 51 to 138 s each on one H100.", "HISS single point with a search for lower states in our DFT code (216 atoms): 53 s on one H200.", "TASK single point with a search for lower states in our DFT code, 3 runs (215 atoms): 12 to 28 s each on one H100.", "TASK single point with a search for lower states in our DFT code (216 atoms): 219 s on 16 vCPUs (AMD EPYC).", "r²SCAN relaxation in our DFT code (216 atoms): 14 s on one H100."]}